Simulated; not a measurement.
{"material": "amorphous SnO₂", "defect": "Mo in place of Sn", "method": "These results are calculated by density functional theory, in the hybrid HSE06 unless a key names another functional. The film is modelled by 6 periodic cells, with no surface, which were chosen from 8 for a low energy and a wide gap. First the learned potential PET-MAD-S 1.6 quenched them from the melt at about 60 K/ps, with springs to keep hot anions from pairing. r²SCAN then aged each by keeping whichever of over 100 local disturbances lowered it, and r²SCAN+rVV10 relaxed it to zero stress. Plain r²SCAN then relaxed its atoms once more. Each site is a random Sn atom of a cell. The film only relaxes about the defect, and isn't melted or annealed with it, so an impurity that was there during growth may be bonded otherwise. Our plane-wave PAW DFT code relaxed each charge at fixed volume and spin, first in r²SCAN (500 eV) from distorted starts and from the neighbouring charges' structures, and then in HSE06 (450 eV) from the best of those, at the k-point (¼, ¼, ¼), with Γ too for the band edges. Spin–orbit coupling and zero-point motion are left out. Charged cells have Kumagai and Oba's correction, and vertical levels that of Gake et al., both in our own code, with the film's dielectric constants from perturbation theory in r²SCAN, at Γ in one to three of its cells.", "known_error": "In our tests, mostly on vacancies, H and main-group guests in oxides and nitrides, a site's thermodynamic level in HSE06 moved by 0.05 eV in VASP at the same structures (root mean square), by 0.2 in a cell four times as large, and by 0.2 with 60% more starts, which moved a mean of six sites by 0.1. Most hardly moved, and a few by 1 eV or more. Those starts moved HSE06's vertical levels by 0.4 eV, and formation energies in both HSE06 and r²SCAN by 0.2, apart from two sites in Si₃N₄. Where we compared them, HSE06's gaps of such cells lay from about 1.5 eV under measured ones (SiO₂ and AlN) to about 1 over (Nb₂O₅), so whether a level near an edge is in a real film's gap isn't settled.", "check_against_measurements": "In HSE06, eleven vertical levels in amorphous oxides were 0.9 eV from measured absorption, photoemission and detrapping energies (root mean square), which misses our bar of 0.6, though an absorption also has the attraction that these leave out. The error in a change was 1.2 eV, against 2.1 for predicting none. HSE06's thermodynamic levels in two silicate glasses failed against redox potentials in melts: under 80% of pairs were in order, and changes were worse than predicting none. A melt compensates each charge and these cells don't, and the errors follow the defect's charge, by about 1 eV for each unit.", "definitions": "A level is the Fermi level at which two relaxed charges are equal in energy, whatever barrier lies between them. A vertical level keeps the atoms of its first charge, and has no attraction between electron and hole. Each method's edges are its own highest filled and lowest empty levels of the same cell with nothing added. They can be tail states, and they and the film's own traps can lie on the miscoordinated atoms that a fast quench leaves. U is the level at which a charge gains an electron less that at which it loses one. It is given only at sites where every carrier is on or beside the defect, and the spin on the Mo changes in both steps with no bond between anions made or broken, so its mean needn't be the difference of the mean levels. A carrier counts as spread if under about half of it lies in a sphere of 15 atoms' volume. So small a cell can't hold a shallow, hydrogen-like state. A state with no unpaired electron is spin-restricted. Each method has its own state of each charge, which is the lowest that it found, except that one with a spread carrier has to be 0.7 eV lower to count, and one with a carrier trapped elsewhere 0.5 eV. Charges that weren't tried can be lower, as the film itself can trap further carriers. A bond is any contact within 0.45 Å of the covalent radii's sum that no third atom bridges at over 80°. Formation energies have the Fermi level at the method's own valence edge, and exchange atoms with bcc Mo and grey Sn. They leave out what the glass itself gained, where undoing the defect shows a gain. If the Mo held all the change, its formal valence would be the charge plus 4. An atom's spin or share is that in its Voronoi cell.", "charges_tried": ["+2", "+1", "0", "−1"], "site": "3 of 6", "place_angstrom": [8.09, 8.77, 8.82], "bonds_of_the_Sn_that_was_there_in_r2scan": "O at 2.02, O at 2.03, O at 2.08, O at 2.09, O at 2.11, O at 2.14 Å", "the_host_cells_atoms_by_number_of_bonds_in_r2scan": {"O": {"2": 6, "3": 63, "4": 1}, "Sn": {"5": 7, "6": 26, "7": 2}}, "structure_before_relaxing_made_from_the_r2scan_host": {"lattice_angstrom": [[11.055, -0.029, 0.294], [-0.033, 10.935, 0.009], [0.3, 0.011, 10.992]], "positions_angstrom": {"O1": [2.7, 7.37, 2.91], "O2": [2.78, 3.49, 9.49], "O3": [1.18, 5.95, 7.77], "O4": [7.9, 0.56, 2.01], "O5": [6.84, 5.52, 5.98], "O6": [4.8, 1.74, 8.73], "O7": [2.61, 1.46, 0.22], "O8": [8.23, 10.65, 9.56], "O9": [5.56, 3.01, 2.91], "O10": [2.59, 2.99, 2.46], "O11": [0.61, 1.98, 4.52], "O12": [7.83, 2.96, 0.97], "O13": [1.97, 9.09, 0.44], "O14": [7.21, 7.08, 8.13], "O15": [4.06, 9.74, 4.47], "O16": [9.7, 3.33, 2.94], "O17": [9.35, 5.8, 1.51], "O18": [0.13, 1.37, 2.03], "O19": [7.12, 10.46, 4.66], "O20": [9.08, 8.6, 1.82], "O21": [4.28, 8.81, 1.6], "O22": [10.06, 2.0, 10.49], "O23": [0.79, 4.03, 0.92], "O24": [5.97, 6.22, 0.98], "O25": [1.01, 0.75, 8.56], "O26": [7.3, 2.16, 9.53], "O27": [8.16, 2.06, 5.32], "O28": [6.03, 9.34, 8.86], "O29": [4.52, 7.63, 10.32], "O30": [3.42, 7.42, 5.32], "O31": [0.66, 7.01, 1.48], "O32": [7.35, 5.45, 2.99], "O33": [8.42, 9.14, 6.77], "O34": [9.36, 4.67, 5.61], "O35": [11.0, 7.51, 10.44], "O36": [6.04, 3.33, 7.26], "O37": [6.68, 8.38, 2.82], "O38": [2.47, 0.24, 2.85], "O39": [9.8, 6.7, 7.44], "O40": [1.32, 10.71, 5.54], "O41": [7.27, 4.78, 9.84], "O42": [4.96, 6.11, 3.9], "O43": [10.12, 9.22, 8.73], "O44": [9.99, 0.81, 7.36], "O45": [6.08, 8.06, 5.68], "O46": [10.35, 4.78, 9.79], "O47": [9.61, 10.64, 4.34], "O48": [6.77, 0.32, 7.13], "O49": [5.82, 0.34, 11.05], "O50": [1.97, 8.74, 7.93], "O51": [0.37, 9.19, 2.78], "O52": [0.8, 8.02, 5.4], "O53": [0.29, 5.29, 3.59], "O54": [10.34, 10.58, 0.36], "O55": [3.63, 10.47, 9.78], "O56": [4.91, 3.15, 0.35], "O57": [4.92, 1.18, 5.28], "O58": [8.94, 3.64, 7.96], "O59": [3.32, 3.18, 4.81], "O60": [4.87, 0.6, 2.34], "O61": [3.58, 5.29, 1.36], "O62": [2.79, 1.67, 7.18], "O63": [4.0, 9.92, 7.06], "O64": [9.13, 7.14, 4.39], "O65": [0.76, 3.43, 7.0], "O66": [2.23, 6.09, 10.35], "O67": [4.82, 5.15, 9.44], "O68": [7.8, 7.72, 10.59], "O69": [3.83, 4.72, 6.84], "O70": [4.14, 7.02, 7.84], "Sn71": [6.36, 0.38, 9.14], "Sn72": [0.6, 0.09, 3.59], "Sn73": [5.4, 4.9, 2.38], "Sn74": [7.77, 3.66, 6.32], "Sn75": [5.52, 10.23, 5.81], "Sn76": [8.55, 0.24, 6.04], "Sn77": [9.24, 5.21, 3.61], "Sn78": [0.81, 7.29, 3.57], "Sn79": [3.79, 1.7, 3.6], "Sn80": [10.53, 4.81, 7.51], "Sn81": [4.91, 6.32, 6.04], "Sn82": [0.67, 3.3, 2.94], "Sn83": [11.03, 5.66, 0.33], "Sn84": [9.44, 1.77, 1.52], "Sn85": [8.13, 9.8, 3.11], "Sn86": [8.03, 7.24, 6.11], "Sn87": [2.89, 7.26, 0.87], "Sn88": [6.24, 6.55, 9.92], "Sn89": [2.47, 9.07, 5.92], "Sn90": [3.48, 10.6, 0.98], "Sn91": [10.24, 0.2, 9.46], "Sn92": [7.72, 7.06, 1.58], "Sn93": [4.29, 2.73, 6.44], "Sn94": [2.8, 3.56, 0.54], "Sn95": [4.01, 8.82, 8.76], "Sn96": [5.76, 3.44, 9.37], "Sn97": [11.02, 8.85, 1.03], "Sn98": [0.84, 1.53, 6.55], "Sn99": [8.79, 3.51, 10.0], "Sn100": [0.28, 7.73, 8.12], "Sn101": [2.98, 5.4, 8.56], "Sn102": [2.83, 1.33, 9.2], "Sn103": [4.58, 8.09, 3.49], "Sn104": [6.19, 1.75, 1.34], "Mo105": [8.09, 8.77, 8.82]}}, "gap_in_hse06_ev": 2.38, "gap_in_r2scan_ev": 1.26, "levels": [{"charges": "+2/+1", "above_valence_edge_in_hse06_ev": 2.29, "below_conduction_edge_in_hse06_ev": 0.09, "above_valence_edge_in_r2scan_ev": 1.56}, {"charges": "+1/0", "above_valence_edge_in_hse06_ev": 2.77, "below_conduction_edge_in_hse06_ev": -0.39, "above_valence_edge_in_r2scan_ev": 2.0, "notes_on_hse06": ["Here it lies above the conduction edge, so charge 0 is at best metastable."]}, {"charges": "0/−1", "above_valence_edge_in_hse06_ev": 3.53, "below_conduction_edge_in_hse06_ev": -1.15, "above_valence_edge_in_r2scan_ev": 2.15, "notes_on_hse06": ["Here it lies above the conduction edge, so charge −1 is at best metastable."]}], "vertical_levels": [{"from_charge": "+1", "to_charge": "+2", "above_valence_edge_in_hse06_ev": 1.21, "below_conduction_edge_in_hse06_ev": 1.17}, {"from_charge": "0", "to_charge": "+1", "above_valence_edge_in_hse06_ev": 1.7, "below_conduction_edge_in_hse06_ev": 0.68}, {"from_charge": "−1", "to_charge": "0", "above_valence_edge_in_hse06_ev": 2.57, "below_conduction_edge_in_hse06_ev": -0.19, "notes_on_hse06": ["Here it lies within the conduction band."]}], "u_by_charge_in_hse06_ev": {"+1": 0.47, "0": 0.76}, "states_in_hse06": [{"charge": "+2", "unpaired_electrons": 0, "lowest_of_the_charges_tried_at_fermi_levels": "below 2.29 eV", "formation_energy_in_r2scan_ev": -3.64, "correction_included_in_hse06_ev": 0.36, "bonds_of_the_added_Mo": "O at 1.69, O at 1.79, O at 2.02, O at 2.04, O at 2.06, O at 2.25 Å", "other_minima": [{"uncorrected_energy_over_this_in_hse06_ev": 0.25, "unpaired_electrons": 0}], "unpaired_electrons_tried_in_either_method": [0], "starts": {"HSE06": 2, "r²SCAN": 7}, "largest_force_ev_per_angstrom": 0.013, "relaxed_positions_of_atoms_that_moved_over_0.15_angstrom": {"O1": [2.49, 7.24, 2.92], "O5": [6.66, 5.69, 6.06], "O8": [8.17, 10.42, 9.3], "O9": [5.67, 3.03, 2.77], "O11": [0.76, 2.04, 4.49], "O14": [7.03, 7.11, 8.3], "O15": [3.83, 9.76, 4.56], "O20": [9.17, 8.83, 1.71], "O21": [4.31, 8.76, 1.78], "O22": [10.0, 1.92, 10.35], "O24": [6.26, 6.18, 1.14], "O27": [7.97, 2.36, 5.24], "O28": [6.11, 9.31, 8.71], "O30": [3.25, 7.37, 5.42], "O31": [0.46, 7.08, 1.54], "O32": [7.37, 5.37, 3.47], "O33": [8.16, 8.93, 6.78], "O34": [9.32, 4.84, 5.64], "O37": [7.09, 8.24, 3.01], "O39": [9.77, 6.72, 7.78], "O42": [5.06, 6.27, 3.93], "O43": [9.98, 9.15, 8.64], "O45": [5.85, 8.14, 5.51], "O47": [9.63, 10.82, 4.38], "O54": [10.45, 10.61, 0.22], "O59": [3.79, 3.43, 4.69], "O61": [3.75, 5.31, 1.36], "O64": [9.33, 7.1, 4.12], "Sn74": [7.71, 3.92, 6.36], "Sn76": [8.44, 0.61, 5.9], "Sn77": [9.35, 5.05, 3.57], "Sn78": [0.55, 7.33, 3.59], "Sn79": [3.93, 1.81, 3.54], "Sn81": [4.72, 6.31, 6.18], "Sn84": [9.55, 1.71, 1.39], "Sn85": [8.28, 9.94, 3.12], "Sn86": [7.36, 7.05, 4.69], "Sn88": [6.24, 6.5, 10.11], "Sn89": [2.34, 9.11, 6.03], "Sn91": [10.18, 0.13, 9.34], "Sn92": [7.97, 7.25, 1.38], "Sn103": [4.15, 8.06, 3.65], "Mo105": [8.0, 8.61, 8.44]}}, {"charge": "+1", "unpaired_electrons": 1, "carriers": "on or beside the defect", "lowest_of_the_charges_tried_at_fermi_levels": "above 2.29 eV", "formation_energy_in_r2scan_ev": -2.08, "correction_included_in_hse06_ev": 0.07, "bonds_of_the_added_Mo": "O at 1.77, O at 1.89, O at 2.08, O at 2.12, O at 2.17, O at 2.35, O at 2.39 Å", "atoms_with_most_spin": [{"atom": "Mo105", "spin": 0.81}, {"atom": "O33", "spin": 0.12, "from_the_added_atom_angstrom": 1.9, "bonds": "Mo at 1.89, Sn at 2.06 Å"}], "other_minima": [{"uncorrected_energy_over_this_in_hse06_ev": 0.05, "unpaired_electrons": 1}, {"uncorrected_energy_over_this_in_hse06_ev": 0.5, "unpaired_electrons": 1, "carriers": "some spread over the cell"}], "unpaired_electrons_tried_in_either_method": [1], "starts": {"HSE06": 3, "r²SCAN": 8}, "largest_force_ev_per_angstrom": 0.014, "relaxed_positions_of_atoms_that_moved_over_0.15_angstrom": {"O1": [2.48, 7.28, 2.94], "O5": [6.63, 5.76, 6.1], "O8": [8.22, 10.3, 9.25], "O9": [5.68, 3.02, 2.78], "O11": [0.75, 2.06, 4.48], "O13": [2.09, 9.07, 0.57], "O14": [7.08, 6.98, 8.35], "O15": [3.78, 9.78, 4.56], "O20": [9.16, 8.86, 1.68], "O21": [4.34, 8.72, 1.82], "O22": [9.97, 1.88, 10.36], "O24": [6.25, 6.16, 1.21], "O27": [7.97, 2.46, 5.24], "O28": [6.09, 9.24, 8.64], "O30": [3.2, 7.39, 5.45], "O31": [0.48, 7.08, 1.53], "O32": [7.38, 5.53, 3.59], "O33": [8.09, 8.57, 6.48], "O34": [9.29, 4.97, 5.69], "O37": [7.19, 8.24, 3.14], "O39": [9.72, 6.75, 7.9], "O43": [10.06, 9.2, 8.39], "O44": [9.89, 0.9, 7.24], "O45": [5.72, 8.15, 5.34], "O47": [9.62, 10.87, 4.36], "O54": [10.52, 10.57, 0.15], "O56": [4.9, 3.01, 0.26], "O59": [3.76, 3.38, 4.7], "O61": [3.75, 5.29, 1.36], "O64": [9.48, 7.13, 4.09], "O65": [0.61, 3.51, 6.92], "O69": [3.71, 4.66, 6.94], "Sn71": [6.42, 0.25, 9.08], "Sn73": [5.46, 4.94, 2.56], "Sn74": [7.68, 4.01, 6.36], "Sn76": [8.43, 0.68, 5.87], "Sn78": [0.55, 7.35, 3.62], "Sn79": [3.91, 1.78, 3.54], "Sn80": [10.47, 4.92, 7.62], "Sn81": [4.66, 6.25, 6.11], "Sn85": [8.29, 9.96, 3.12], "Sn86": [7.58, 7.25, 4.99], "Sn88": [6.23, 6.47, 10.16], "Sn89": [2.34, 9.15, 6.03], "Sn91": [10.18, 0.09, 9.3], "Sn92": [7.94, 7.26, 1.47], "Sn103": [4.18, 8.05, 3.71], "Mo105": [8.09, 8.43, 8.36]}}, {"charge": "0", "unpaired_electrons": 2, "carriers": "on or beside the defect", "formation_energy_in_r2scan_ev": -0.08, "bonds_of_the_added_Mo": "O at 1.92, O at 2.02, O at 2.04, O at 2.09, O at 2.10, O at 2.11 Å", "atoms_with_most_spin": [{"atom": "Mo105", "spin": 1.59}], "other_minima": [{"uncorrected_energy_over_this_in_hse06_ev": 0.29, "unpaired_electrons": 0, "carriers": "some trapped elsewhere in the film"}], "unpaired_electrons_tried_in_either_method": [0, 2], "starts": {"HSE06": 2, "r²SCAN": 18}, "largest_force_ev_per_angstrom": 0.034}, {"charge": "−1", "unpaired_electrons": 3, "carriers": "on or beside the defect", "formation_energy_in_r2scan_ev": 2.07, "correction_included_in_hse06_ev": 0.12, "bonds_of_the_added_Mo": "O at 2.04, O at 2.07, O at 2.11, O at 2.12, O at 2.13, O at 2.15 Å", "atoms_with_most_spin": [{"atom": "Mo105", "spin": 2.35}], "other_minima": [{"uncorrected_energy_over_this_in_hse06_ev": -0.39, "unpaired_electrons": 1, "carriers": "some trapped elsewhere in the film"}, {"uncorrected_energy_over_this_in_hse06_ev": -0.31, "unpaired_electrons": 3, "carriers": "some away from the defect"}, {"uncorrected_energy_over_this_in_hse06_ev": -0.31, "unpaired_electrons": 1, "carriers": "some spread over the cell"}], "unpaired_electrons_tried_in_either_method": [1, 3], "starts": {"HSE06": 5, "r²SCAN": 13}, "largest_force_ev_per_angstrom": 0.035}]}